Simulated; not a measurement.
{"defect": "interstitial Na", "place": "1.0 Å into the amorphous InGaZn₄O₇ from interface 2, amorphous InGaZn₄O₇ over amorphous HfO₂", "stack": "amorphous HfO₂ on amorphous InGaZn₄O₇", "series": ["an interstitial at one place by the interface (at atom O188) in a stack of amorphous HfO₂ on amorphous InGaZn₄O₇, by its element"], "model": "The clean cell has 263 atoms and is 11.0 × 11.0 Å in the plane. It repeats 14 Å of amorphous InGaZn₄O₇ and 12 Å of amorphous HfO₂, with no vacuum. The periodic stack has 14 Å of amorphous InGaZn₄O₇ and 12 Å of amorphous HfO₂, with two abrupt interfaces and no hydrogen. Both glasses were melted and quenched together, with walls to keep their cations from mixing, on the learned potential NEP89, and then annealed on the learned potential PET-MAD, while a restraint kept the layers from polarising along the normal. This one was chosen from 10 that r²SCAN relaxed, by their energies, gaps, built-in fields and odd coordinations. r²SCAN aged it by keeping whichever of 560 local disturbances lowered it, and relaxed its atoms and its period at a fixed area. It is one model of many possible local structures.", "method": "Plane-wave PAW DFT in our DFT code, with waves that fade out about a cutoff of 510 eV and end at 561, the one k-point (¼, ¼, ¼) and 0.01 eV of Gaussian smearing. The meta-GGA r²SCAN and the screened hybrid HSE06 each relaxed all the atoms, at a fixed lattice. The learned potential PET-MAD, which knows no charge, relaxed 74 starts near this site and proposed 30 forms. Rough neutral single points, and then the relaxed states' orbitals, suggested which charges could be stable with the Fermi level between about -0.3 and 4.1 eV on HSE06's scale below. No charge past ±4 was tried, nor past ±2 in a cell that differs from the clean one only by an O atom or an added H. r²SCAN relaxed the likeliest forms, and some that were built by rule, with the charge +1 or 0. In each charge that it held, it also relaxed any new form among the lowest two that another learned potential found from those forms and 32 or more distortions. That search had two rounds, whose starts and forms are counted together, repeats included. The second had more and other distortions, and handed up to twice as many forms to r²SCAN. HSE06 relaxed the lowest of them and further starts, with the charge +1 or 0. Each charge's lowest state was then solved again, in every functional, with a free spin and a search for lower electronic states. A charge counts only if it stays at the defect. Its periodic images are removed by this study's own solution of Komsa and Pasquarello's model, with a Gaussian charge and a fitted dipole between layers of calculated permittivity, lined up at the far atoms. As a check, HSE06 relaxed each state again in a cell of twice the area, without that search. A layer's band edges are calculated apart, in the same functional on a k-mesh, and lined up by the potential at its inner atoms. They are the bulk material's, and lack a thin layer's confinement, though a monolayer's are those of the lone sheet. A crystal's have r²SCAN's shift from spin–orbit coupling, which nothing else has, and a glass's lie in the tails of its bands. No energy has vibrations or temperature.", "known_errors": "Against 10 measured levels of dangling bonds at Si and SiC under SiO₂, HSE06 was 0.58 eV off on average (28% of the gap). That failed our check, as it did no better between like cases than predicting no change. On Si its +1/0 levels were on average 0.31 eV too low (28%), and its 0/−1 levels 0.13 eV too high (12%). On SiC those of a C adatom over a second-layer C, which may not be the measured centre, were 2.01 eV too high (62%). Against 46 measured levels of main-group defects in bulk crystals, placed in the middle of such stacks' channels, HSE06 gave a value for 43, and was 0.13 eV off on average (7% of the gap). That missed our marks, but beat predicting no change between like cases. Against 24 measured levels of transition metals placed likewise, HSE06 was 0.18 eV off on average (13% of the gap). That passed our check. Against 9 measured levels in insulators, which are less surely assigned, HSE06 gave a value for 7, and was 0.54 eV off on average (8% of the insulator's calculated gap), mostly too low. That missed our marks, but beat predicting no change between like cases. Against 36 measured valence offsets at insulators, HSE06 was 0.73 eV off on average (36% of their size), mostly too low. That missed our marks, but beat predicting no change between like cases. HSE06's isotropic hyperfine couplings were a median of 22% from 9 measured ones. That missed our marks, but beat predicting no change between like cases. A 4×4 k-mesh moved r²SCAN's formation energies of seven defects by up to 0.03 eV (about 1%) in a stack on Si that is 12 Å wide, and a Si vacancy's by 0.18 eV (about 5%) in one of 11 Å. The search for forms had one round unless the method says two, and it can miss a lower one, above all in a glass. After one round, a harder search put some charge over 0.1 eV lower in r²SCAN in 18 of 70 random defects, by 0.55 eV on average (19% of those formation energies) and up to 1.3. After two, a third round did so in 8 of 50 others, by 0.47 eV on average (23% of those formation energies) and up to 1.0. A state with fewer than two unpaired electrons had our DFT code's light search for lower electronic states, and its standard one lowered none of 180 such states. In 139 defects, VASP's r²SCAN levels on the same structures differed by 0.02 eV on average (0.8% of the first layer's HSE06 gap).", "notes": ["In HSE06 these atoms have left their sites in the clean stack, by up to 2.3 Å: in charge +1, Zn58. The energies and levels of such a charge include that rearrangement.", "In HSE06's charge +1 the added atom has pushed one of the stack's own over 2 Å away. The place given is the added atom's, and the trap may lie several Å from it.", "None of the other charges that were tried gave HSE06 a deep level in that range. This cell can't show a shallow level.", "In the cell of twice the area, the stack rearranged far from the defect in charge +1, so that gives no check."], "conventions": "Edges, levels and orbitals count from each functional's own valence edge of amorphous InGaZn₄O₇, where that layer comes nearest to the defect. A formation energy has the Fermi level there, and exchanges atoms with bcc Na. A solid element has its r²SCAN structure, a dense k-mesh, and no spin unless it's Cr, Mn, Fe, Co or Ni. A hybrid's energy for a metal is a doubtful zero, as the program often warned there of an unstable state, and its search lowered Co and Ni by 0.1 to 0.3 eV an atom. Atoms keep their numbers in the clean stack. The near atoms' places count from the defect's centre, with z across the layers. Each is at its periodic image nearest that, so a bond may cross the cell's edge. An IAO charge is an atom's charge in our DFT code's intrinsic atomic orbitals.", "band_edges_eV": {"HSE06": {"amorphous InGaZn₄O₇": {"valence": 0.0, "conduction": 2.47}, "amorphous HfO₂": {"valence": -0.02, "conduction": 5.53}}, "HISS": {"amorphous InGaZn₄O₇": {"valence": 0.0, "conduction": 3.4}, "amorphous HfO₂": {"valence": -0.05, "conduction": 6.3}}, "TASK": {"amorphous InGaZn₄O₇": {"valence": 0.0, "conduction": 2.25}, "amorphous HfO₂": {"valence": -0.2, "conduction": 5.12}}, "r²SCAN": {"amorphous InGaZn₄O₇": {"valence": 0.0, "conduction": 1.32}, "amorphous HfO₂": {"valence": -0.13, "conduction": 4.31}}}, "lowest held charges as the Fermi level rises through the gap of amorphous InGaZn₄O₇": {"HSE06": ["+1"], "HISS": ["+1"], "TASK": ["+1"], "r²SCAN": ["+1"]}, "charge_states": [{"charge": "+1", "formation_energy_eV": {"HSE06": -3.32, "HISS": -3.79, "r²SCAN": -2.8}, "in_HSE06": {"net_spin_moment_mu_B": 0, "atoms": [{"atom": "Na264", "bonds_angstrom": {"O197": 2.233, "O90": 2.277, "O223": 2.425, "O188": 2.564, "O141": 2.565, "O120": 2.622, "Zn51": 3.263}, "iao_charge": 0.73}, {"atom": "Zn38", "bonds_angstrom": {"O189": 1.991, "O198": 1.992, "O226": 2.009, "O209": 2.263}, "bond_angles_degrees": [77.7, 79.6, 106.2, 119.3, 125.8, 127.8], "iao_charge": 1.47, "iao_charge_in_the_clean_stack": 1.48}, {"atom": "O93", "bonds_angstrom": {"Ga1": 1.816, "Zn52": 1.967, "Zn51": 2.041}, "bond_angles_degrees": [91.7, 121.1, 125.3], "iao_charge": -1.15, "iao_charge_in_the_clean_stack": -1.14}, {"atom": "Zn51", "bonds_angstrom": {"O252": 1.914, "O193": 1.92, "O93": 2.041, "O226": 2.073, "Na264": 3.263}, "iao_charge": 1.48, "iao_charge_in_the_clean_stack": 1.48}, {"atom": "O197", "bonds_angstrom": {"Hf183": 2.106, "In18": 2.181, "Na264": 2.233, "Hf148": 2.276}, "bond_angles_degrees": [88.7, 101.7, 103.8, 104.4, 107.7, 144.9], "iao_charge": -0.89, "iao_charge_in_the_clean_stack": -1.1}, {"atom": "Zn52", "bonds_angstrom": {"O93": 1.967, "O134": 2.03, "O203": 2.086, "O235": 2.12}, "bond_angles_degrees": [77.0, 85.6, 94.3, 101.7, 114.2, 148.9], "iao_charge": 1.48, "iao_charge_in_the_clean_stack": 1.48}, {"atom": "O252", "bonds_angstrom": {"Zn60": 1.889, "Zn51": 1.914, "In18": 2.114}, "bond_angles_degrees": [103.4, 124.3, 130.4], "iao_charge": -1.21, "iao_charge_in_the_clean_stack": -1.24}, {"atom": "Zn58", "bonds_angstrom": {"O223": 1.965, "O120": 1.975, "O121": 2.032, "O244": 2.185}, "bond_angles_degrees": [82.3, 86.3, 88.1, 111.8, 133.7, 141.3], "iao_charge": 1.48, "iao_charge_in_the_clean_stack": 1.48}], "new_bonds_angstrom": {"Zn30–O263": 2.13, "Zn38–O209": 2.26, "Zn51–O93": 2.04, "Zn51–Na264": 3.26, "Zn52–O134": 2.03, "Zn54–O120": 2.13, "Zn58–O121": 2.03, "Zn58–O244": 2.19, "Zn60–O74": 2.09, "O90–Na264": 2.28, "O120–Na264": 2.62, "O141–Na264": 2.56, "Hf171–O202": 2.64, "Hf179–O198": 2.56, "Hf183–O197": 2.11, "O188–Na264": 2.56, "O197–Na264": 2.23, "O223–Na264": 2.43}, "broken_bonds_angstrom": {"Zn38–O93": 2.43, "Zn51–O197": 3.82, "Zn52–O252": 2.96, "Zn58–O90": 3.31, "Zn58–O197": 3.79, "Zn60–O223": 3.09, "O119–Hf171": 3.21, "Hf147–O229": 2.89}, "largest_move_of_a_host_atom_angstrom": {"within 5 Å": 2.28, "beyond": 0.81}, "included_correction_for_periodic_images_eV": 0.02, "near_atoms_angstrom": {"Na264": [0.0, 0.0, 0.0], "O197": [0.91, 1.76, -1.03], "O90": [-0.85, -2.06, 0.48], "O223": [1.88, -0.27, 1.51], "O188": [-2.0, 1.37, -0.83], "O141": [-1.02, -1.03, -2.11], "O120": [1.76, -0.98, -1.68], "Zn61": [-2.44, -1.13, 0.94], "Zn58": [2.41, -1.54, 0.1], "O193": [-2.53, 0.66, 1.88], "Zn51": [-1.36, 2.18, 2.02], "Zn57": [-0.92, -2.88, -1.3], "Hf183": [2.79, 1.05, -1.66], "O252": [0.5, 2.44, 2.39], "Hf180": [-2.69, 0.07, -2.19], "In18": [1.26, 3.2, 0.57], "Hf160": [0.39, -0.24, -3.46], "Hf148": [-0.93, 2.95, -1.64], "O226": [-1.24, 3.56, 0.48], "O121": [2.19, -3.03, 1.47], "O244": [4.02, -0.14, -0.36], "Zn60": [1.57, 1.79, 3.8], "O209": [-2.95, 3.81, -1.65], "O134": [-1.06, -4.62, 1.99], "Zn38": [-3.18, 4.08, 0.59], "O93": [-2.61, 3.54, 2.89], "O198": [-4.72, 2.91, 0.15], "Zn52": [-1.12, 4.77, 3.23], "Ga1": [-3.85, 3.02, 4.11], "O235": [-0.62, 3.9, 5.1], "O189": [-3.95, -5.22, 1.29], "O203": [-2.05, -4.74, 4.35]}}, "higher_forms_without_the_electronic_search": {"r²SCAN": [{"eV_higher": 0.78, "net_spin_moment_mu_B": 0, "new_bonds_angstrom": {"Zn30–O263": 2.12, "Zn58–O121": 2.12, "Zn58–O244": 2.17, "Zn60–O74": 2.08, "Zn61–O134": 1.91, "O90–Na264": 2.56, "O120–Na264": 2.26, "O141–Na264": 2.36, "O197–Na264": 2.17, "O223–Na264": 2.33}, "broken_bonds_angstrom": {"Ga3–O67": 2.83, "Zn27–O121": 3.11, "Zn30–O134": 3.01, "Zn58–O120": 2.36, "Zn58–O197": 4.25, "Zn60–O223": 3.11, "Zn61–O90": 3.94, "O119–Hf171": 3.03}}, {"eV_higher": 0.98, "net_spin_moment_mu_B": 0, "new_bonds_angstrom": {"Zn58–O121": 2.07, "Zn58–Na264": 2.58, "Zn60–O74": 2.12, "O90–Na264": 2.14, "O120–Na264": 2.28, "O141–Na264": 2.3, "O188–Na264": 2.39, "O197–Na264": 2.02}, "broken_bonds_angstrom": {"Ga3–O67": 2.73, "Zn58–O197": 3.86, "Zn60–O223": 2.92}}]}}], "charges_tried_and_not_held": {"HSE06": {"0": "an electron lay in the stack's own empty states, wholly or in part"}, "r²SCAN": {"0": "an electron lay in the stack's own empty states, wholly or in part"}}, "agreement_of_the_functionals": {"formation_energies_of_one_sign": "1 of 1"}, "run_times": ["r²SCAN relaxation in our DFT code, 12 runs (263 to 264 atoms): 108 to 977 s each on 16 vCPUs (AMD EPYC, AMD EPYC 9755, Intel Xeon).", "search of the defect's forms with the learned potential PET-MAD, 2 runs (264 atoms): 453 to 466 s each on 16 vCPUs (AMD EPYC).", "r²SCAN single point with a search for lower states in our DFT code, 2 runs (263 to 264 atoms): 173 to 512 s each on 32 vCPUs (AMD EPYC, AMD EPYC 9755).", "r²SCAN rough single points on the proposed forms in our DFT code, 5 runs (264 atoms): 169 to 700 s each on 16 vCPUs (AMD EPYC 9755, Intel Xeon).", "relaxations with a learned potential, and not DFT, 2 runs (264 atoms): 10 to 15 s each on one shared H100.", "HSE06 relaxation in our DFT code, 2 runs (263 to 526 atoms): 42 to 44 s each on one H200.", "HSE06 single point with a search for lower states in our DFT code (263 atoms): 1,211 s on 32 vCPUs (AMD EPYC).", "HSE06 relaxation in our DFT code, 2 runs (264 atoms): 816 to 1,198 s each on 32 vCPUs (AMD EPYC, Intel Xeon).", "HSE06 single point with a search for lower states in our DFT code (264 atoms): 63 s on one H100.", "HISS single point with a search for lower states in our DFT code (264 atoms): 82 s on one H100.", "HISS single point with a search for lower states in our DFT code (263 atoms): 1,617 s on 32 vCPUs (AMD EPYC).", "TASK single point with a search for lower states in our DFT code (264 atoms): 19 s on one H100.", "TASK single point with a search for lower states in our DFT code (263 atoms): 174 s on 32 vCPUs (AMD EPYC).", "r²SCAN relaxation in our DFT code (263 atoms): 24 s on one H100.", "HSE06 relaxation in our DFT code (527 atoms): 107 s on one H100."]}